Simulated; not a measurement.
{"formula": "Bi2Se3", "space_group": "R-3m", "property": "core-level binding energy in X-ray photoemission", "of": {"line": "Bi 4f7/2"}, "method": {"name": "HSE06 without the valence electrons' spin–orbit coupling, with a core electron taken out of one atom in a supercell of 45 atoms, and the valence electrons relaxed (ΔSCF)", "program": "dft", "known_error": "In our tests without moments, this calculation in HSE06 put 15 measured lines of elements past Ti too low by 0.4 to 2.8 eV, so only differences between one element's crystals should be set against measurements."}, "notes": ["The hole leaves the supercell charged. The DFT code adds 0.12 eV for its periodic images, with the electrons' permittivity of 11.2 to 17.9 that it gives in r²SCAN.", "Counted from the valence band's top, an energy tells as much of that top as of the atom's charge, and a spectrum that is counted from the Fermi level would lie higher.", "The energies are the calculation's own, with no measured line to set their scale. In the supercell, the DFT code's search for a lower state of the electrons was off. Satellites, vibrations and surfaces are left out.", "The remaining notes are on the crystal's structure and ground state.", "Without spin–orbit coupling, the gap in r²SCAN+rVV10 of a compound of Pb, Bi or Po can be far wider than the real one, as it is in PbTe and Bi₂Te₃.", "With spin–orbit coupling a gap in r²SCAN+rVV10 is usually too narrow, so it needn't be nearer the real one than the gap without."], "values": {"binding_energy_from_the_valence_band_top_eV": 156.22, "counted_from": "the valence band's top"}, "structure": {"cell": {"a": 4.144, "c": 29.345}, "sites": [["Bi", "6c", 0, 0, 0.3992], ["Se", "3a", 0, 0, 0], ["Se", "6c", 0, 0, 0.2145]], "relaxed_in": "r²SCAN+rVV10", "starting_structure": "a measured one from the Crystallography Open Database"}, "ground_state": {"method": "r²SCAN+rVV10", "program": "dft", "energy_above_hull_meV_per_atom": 0, "magnetic_order": "none"}, "notes_on_the_results": {"notes": ["The same calculation in plain r²SCAN gives 157.61 eV. Part of that difference is the core's own, and alike in all of the element's crystals."]}, "run_times": {"this_property": ["HSE06 single point (5 atoms, 54 k-points): 12 s on 16 vCPUs (AMD EPYC).", "r²SCAN DFPT permittivity and Born charges with their ground state (5 atoms, 338 k-points, further k-points of its own for the field's response): 58 s on 16 vCPUs (Intel Xeon).", "pydefect, image-charge correction: 2 s on 4 vCPUs (AMD EPYC).", "HSE06 ΔSCF core-level binding energy from a ground state and a spin-polarised core-hole run (45 atoms, 6 k-points): 28 min on 32 vCPUs (AMD EPYC).", "r²SCAN+rVV10 single point (5 atoms, 54 k-points): 7 s on 4 vCPUs (AMD EPYC).", "r²SCAN single point (5 atoms, 54 k-points): 5 s on 4 vCPUs (AMD EPYC).", "r²SCAN ΔSCF core-level binding energy from a ground state and a spin-polarised core-hole run (45 atoms, 6 k-points): 2.0 min on 16 vCPUs (AMD EPYC).", "Together these used 16 vCPU-hours."]}}